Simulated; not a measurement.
{"formula": "HgCd2Se3", "space_group": "Cc", "property": "point defect", "of": {"defect": "La on Hg's site"}, "method": {"name": "r²SCAN+rVV10 supercell at one k-point, searched from several starting structures in PBEsol, corrected for its size, and set against HSE06's band edges", "program": "VASP 6.6.1, with our DFT code for the band edges and the permittivity, and pydefect 0.10.1 for the correction", "known_error": "Twenty donors' levels were 0.15 eV from measured ones on average, but the seven deeper than 0.1 eV were 0.4 off and the worst 1.4; formation energies were 0.5 eV off for Schottky and Frenkel pairs, nearly all in halides, and a like calculation of neutral oxygen vacancies was 0.8 eV off."}, "notes": ["Charges from +1 to −1 were calculated, in a supercell of 48 atoms whose images lie 11.4 Å apart. There, at one mean-value k-point, away from Γ, VASP relaxed eight defect structures with PBEsol, and then, with r²SCAN+rVV10, the best at each charge that the defect held. A relaxation stops, often at its first step in the second functional, once it is predicted to gain under 4 meV more in the first or 8 meV in the second, and that gain is counted. One that runs out of steps may have up to 50 meV left. The size correction (after Kumagai and Oba) uses a static permittivity of 12.6 to 13.7 by axis, from our DFT code's perturbation theory with r²SCAN. That functional gives this crystal a direct gap of only 0.48 eV, so the permittivity is a rough one, from a coarse k-mesh that avoids the points of high symmetry.", "Only the nearest neighbours are listed, so longer bonds may be left out.", "The remaining notes are on the crystal's structure and ground state.", "With spin–orbit coupling a gap in r²SCAN+rVV10 is usually too narrow, so it needn't be nearer the real one than the gap without."], "caution": "Some of these results are doubtful; see the notes after them.", "structure": {"cell": {"a": 7.488, "b": 12.97, "c": 7.495, "beta": 109.52}, "sites": [["Hg", "4a", 0, 0.0839, 0], ["Cd", "4a", 0.0005, 0.25, 0.5007], ["Cd", "4a", 0.4986, 0.083, 0.5007], ["Se", "4a", 0.3732, 0.4159, 0.1234], ["Se", "4a", 0.3744, 0.2486, 0.627], ["Se", "4a", 0.3773, 0.0836, 0.127]], "relaxed_in": "r²SCAN+rVV10", "starting_structure": "a calculated one from the Alexandria database"}, "values": {"host_band_gap_eV": 0.94, "stable_charges": [1, 0], "transition_levels": [{"charges": "+1/0", "above_valence_band_eV": 0.93, "below_conduction_band_eV": 0.01, "kind": "shallow donor"}], "formation_energy_with_fermi_level_at_valence_band_top_eV": {"+1": 0.56, "0": 1.49}, "formation_energy_with_fermi_level_in_mid_gap_eV": 1.03, "growth_for_these_energies": {"favours_the_defect": "most", "chemical_potentials_from_elements_at_0_K_eV": {"La": -5.13, "Hg": 0.0}, "in_equilibrium_with": ["the phases into which the crystal would decompose, in its place", "elemental Hg", "solid CdSe from the Materials Project", "solid La₁₀Se₁₉ from the Materials Project"]}}, "ground_state": {"method": "r²SCAN+rVV10", "program": "our DFT code", "energy_above_hull_meV_per_atom": 12, "magnetic_order": "none"}, "notes_on_the_results": {"notes": ["Aligned by the mean electrostatic potential, HSE06's valence-band top lies 0.25 eV below r²SCAN+rVV10's, and its conduction-band bottom 0.26 eV above r²SCAN+rVV10's, whose gap is 0.42 eV with the supercell's settings. These values leave out spin–orbit coupling, which narrows the ground state's gap by 0.10 eV. Unless it is said below, a deep level stays put while those edges move, so its depth changes by that edge's shift.", "The level (+1/0) is shallow: no deeper state of its electron was found by a search that began in PBEsol, and a hydrogen-like model with a calculated band mass of 0.076 free-electron masses binds it by under 0.01 eV.", "At a charge of +1, it has 4 Se at 2.86 Å, where Hg had 4 Se at 2.66 Å.", "These energies put the crystal 12 meV per atom above its competing phases of other formulas, which is within the functional's error, so it is taken as level with them, which narrows the chemical potentials' range or fixes them.", "Where La has a partly filled d or f shell, its levels are less sure, since r²SCAN misplaces such a shell. At a charge of −1 the extra electrons spread widely from each of the search's usual starting structures that settled in PBEsol, whose conduction band lies too low. So three distorted starting structures were relaxed again at a k-point where that band lies 0.66 eV higher. The lowest structure that kept those electrons localised was relaxed in r²SCAN+rVV10 at the usual k-point, and kept them there too.", "With the Fermi level at the valence-band top, the formation energy is 3.80 eV at a charge of −1. By these runs that charge is never stable, and in a larger cell the defect may not keep it.", "The remaining notes are on the crystal's structure and ground state.", "In r²SCAN+rVV10, a gap as narrow as this crystal's is often half the real one, or less."]}, "run_times": {"this_property": ["Our DFT code, r²SCAN single point, 2 runs (12 atoms): 16 s (3×3×3 k-mesh) and 46 s (5×5×5 k-mesh) on 4 vCPUs (AMD EPYC).", "Our DFT code, r²SCAN single point with band energies (12 atoms, 84 k-points, bands at 136 k-points): 34 s on 16 vCPUs (AMD EPYC).", "Our DFT code, r²SCAN single point with band energies, 2 runs (12 atoms): 28 s (63 k-points, bands at 4 k-points) and 34 s (84 k-points, bands at 5 k-points) on 4 vCPUs (AMD EPYC).", "Our DFT code, HSE06 single point (12 atoms, 60 k-points): 2.1 min on 32 vCPUs (AMD EPYC).", "Our DFT code, r²SCAN DFPT permittivity and Born charges with their ground state (12 atoms, 3×3×3 k-mesh): 4.6 min on 16 vCPUs (AMD EPYC).", "Our DFT code, r²SCAN DFPT Γ-point phonons with their ground state (12 atoms, 3×3×3 k-mesh): 34 min on 16 vCPUs (AMD EPYC).", "pydefect, finite-size charge corrections, 8 runs: 2 to 3 s each on 4 vCPUs, summing to 20 s.", "Its runs, timed or not, include those on the perfect crystal, and any on an element, but not those behind its hull of competing phases."]}}